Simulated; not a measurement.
{"formula": "TaNi4Ir", "space_group": "F-43m", "property": "Bader charges", "method": {"name": "r²SCAN, with Bader's analysis of the density", "program": "our DFT code", "known_error": "In our tests on over 100 crystals, our DFT code's and VASP's mean charges of an element differed by 0.01 e in the median, and by about 0.3 e at most, in perchlorates, where our DFT code's match a calculation with all the electrons."}, "notes": ["A Bader charge is not an oxidation state: in a salt it's usually smaller, and in an alloy it also counts how the atoms share the space.", "Our own script averages the atoms' charges, and gives any maximum of the density on a bond between two like atoms of a non-metal or metalloid to those atoms.", "Electrons between the atoms, as in an electride, count as an atom's unless the density has a maximum there.", "The values leave out spin–orbit coupling."], "caution": "The crystal's structure or ground state is in some doubt; see the notes after the results.", "values": {"mean_charges_e": {"Ta": 1.59, "Ni": -0.18, "Ir": -0.87}, "mean_basin_volumes_Å3": {"Ta": 12.4, "Ni": 10.4, "Ir": 17.9}}, "structure": {"cell": {"a": 6.597}, "sites": [["Ta", "4a", 0, 0, 0], ["Ni", "16e", 0.624, 0.624, 0.624], ["Ir", "4c", 0.25, 0.25, 0.25]], "relaxed_in": "r²SCAN", "starting_structure": "a calculated one from the Alexandria database"}, "ground_state": {"method": "r²SCAN", "program": "our DFT code", "energy_above_hull_meV_per_atom": 13, "magnetic_order": "ferromagnetic"}, "notes_on_the_results": {"notes": ["The remaining notes are on the crystal's structure and ground state.", "DFT often gives a metal weak moments that the real one lacks, so this one's may not be real."]}, "run_times": {"this_property": ["Our DFT code, r²SCAN single point with Bader charges (6 atoms, 12×12×12 k-mesh, spin-polarised): 51 s on 4 vCPUs (AMD EPYC)."]}}